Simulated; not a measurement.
{"formula": "Nb21S8", "space_group": "I4/m", "property": "electric field gradients and quadrupole couplings", "method": {"name": "r²SCAN", "program": "dft", "known_error": "In our tests on 74 crystals, 83 quadrupole couplings of various elements lay typically 10% from the measured ones, and within 25% four times in five, though small ones can be far off."}, "notes": ["The gradients are for atoms at rest. Vzz is the tensor's principal value of largest size. A coupling is the size of eQVzz/h, for the isotope's tabulated quadrupole moment Q (Stone, IAEA, INDC(NDS)-0833, 2021). A site's number counts its element's sites in the structure's order."], "caution": "Some of these results are doubtful; see the notes after them.", "structure": {"cell": {"a": 16.839, "c": 3.369}, "sites": [["Nb", "2a", 0, 0, 0], ["Nb", "8h", 0.0198, 0.2775, 0], ["Nb", "8h", 0.0816, 0.5497, 0], ["Nb", "8h", 0.1852, 0.3838, 0], ["Nb", "8h", 0.1908, 0.8015, 0], ["Nb", "8h", 0.3656, 0.4516, 0], ["S", "8h", 0.0643, 0.1371, 0], ["S", "8h", 0.213, 0.6356, 0]], "relaxed_in": "r²SCAN", "starting_structure": "a calculated one from the Materials Project"}, "values": {"sites": {"Nb1": {"Vzz_1e21_V_per_m2": -9.89, "asymmetry": 0.0, "Vzz_axis": "along c", "isotope": "93Nb", "quadrupole_coupling_size_MHz": 76.5, "highest_NQR_line_MHz": 12.8}, "Nb2": {"Vzz_1e21_V_per_m2": 5.4, "asymmetry": 0.7, "Vzz_axis": "at right angles to c", "isotope": "93Nb", "quadrupole_coupling_size_MHz": 41.8, "highest_NQR_line_MHz": 6.67}, "Nb3": {"Vzz_1e21_V_per_m2": 5.71, "asymmetry": 0.82, "Vzz_axis": "at right angles to c (towards a neighbouring S)", "isotope": "93Nb", "quadrupole_coupling_size_MHz": 44.2, "highest_NQR_line_MHz": 6.94}, "Nb4": {"Vzz_1e21_V_per_m2": -5.33, "asymmetry": 0.29, "Vzz_axis": "at right angles to c", "isotope": "93Nb", "quadrupole_coupling_size_MHz": 41.2, "highest_NQR_line_MHz": 6.82}, "Nb5": {"Vzz_1e21_V_per_m2": -3.45, "asymmetry": 0.74, "Vzz_axis": "along c", "isotope": "93Nb", "quadrupole_coupling_size_MHz": 26.7, "highest_NQR_line_MHz": 4.25}, "Nb6": {"Vzz_1e21_V_per_m2": -7.86, "asymmetry": 0.54, "Vzz_axis": "at right angles to c", "isotope": "93Nb", "quadrupole_coupling_size_MHz": 60.8, "highest_NQR_line_MHz": 9.89}, "S1": {"Vzz_1e21_V_per_m2": -1.83, "asymmetry": 0.56, "isotope": "33S", "quadrupole_coupling_size_MHz": 3.08, "highest_NQR_line_MHz": 1.62}, "S2": {"Vzz_1e21_V_per_m2": -2.56, "asymmetry": 0.88, "isotope": "33S", "quadrupole_coupling_size_MHz": 4.3, "highest_NQR_line_MHz": 2.41}}}, "ground_state": {"method": "r²SCAN", "program": "dft", "energy_above_hull_meV_per_atom": 7, "magnetic_order": "none"}, "notes_on_the_results": {"notes": ["By Löwdin's projections, Nb1's d orbitals hold 4.41 electrons, and dxy + dx²−y² − (dxz + dyz)/2 − dz² is −0.13, with z along the axis of Vzz; Nb3's d orbitals hold 4.29 electrons, and dxy + dx²−y² − (dxz + dyz)/2 − dz² is +0.03, with z along the axis of Vzz; Nb6's d orbitals hold 4.38 electrons, and dxy + dx²−y² − (dxz + dyz)/2 − dz² is −0.17, with z along the axis of Vzz. These counts move charge from anions to cations, so they compare only between sites with like neighbours, and to about 0.03 electron. A positive imbalance makes Vzz more positive, but uneven p orbitals, which aren't counted, often outweigh it.", "At S1 and S2, a coarser mesh of k-points may change the gradient by up to a quarter, or by 0.04 × 10²¹ V/m² where it is small.", "Where the asymmetry is near 1, Vzz's sign and axis say little."]}, "run_times": {"this_property": ["r²SCAN single point with electric field gradients, 2 runs (29 atoms): 10 s (135 k-points) and 14 s (270 k-points) on 16 vCPUs (AMD EPYC).", "r²SCAN single point (29 atoms, 270 k-points): 50 s on 16 vCPUs (Intel Xeon).", "Together these used 20 vCPU-minutes."]}}